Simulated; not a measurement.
{"formula": "Zn2TeSe", "space_group": "Cm", "property": "point defect", "of": {"defect": "Te on Zn's site", "site": ["Zn", "2a", 0.2363, 0, 0.7482]}, "method": {"name": "DD-RSH-CAM supercell at one k-point, with the atoms held where r²SCAN+rVV10 left them after a search in PBEsol, and corrected for its size", "program": "VASP 6.6.1, with our DFT code for the band gap and the permittivities, and pydefect 0.10.1 for the correction", "known_error": "This sort of defect wasn't checked systematically, but donors' levels deeper than 0.1 eV were 0.4 eV from measured ones on average, and anion vacancies' 0.2 eV."}, "notes": ["Charges from +4 to −2 were calculated, in a supercell of 48 atoms whose images lie 11.0 Å apart. There, at one mean-value k-point, away from Γ, VASP relaxed 30 defect structures with PBEsol, and then, with r²SCAN+rVV10, the best at each charge that the defect held. A relaxation stops, often at its first step in the second functional, once it is predicted to gain under 4 meV more in the first or 8 meV in the second, and that gain is counted. One that runs out of steps may have up to 50 meV left. The size correction (after Kumagai and Oba) uses a static permittivity of 9.9 to 10.1 by axis. Of three sites it is on the one that is lowest at a charge of +4, by 0.03 and 0.31 eV in PBEsol. Its other charges were started only there, and on another site its levels may differ. Of the four sites that Zn has, only three were calculated.", "Only the nearest neighbours are listed, so longer bonds may be left out.", "The remaining notes are on the crystal's structure and ground state.", "The gap in r²SCAN+rVV10 is typically 20 to 30% too narrow, by our tests.", "With spin–orbit coupling a gap in r²SCAN+rVV10 is usually too narrow, so it needn't be nearer the real one than the gap without."], "caution": "Some of these results are doubtful; see the notes after them.", "structure": {"cell": {"a": 13.736, "b": 4.154, "c": 7.17, "beta": 100.22}, "sites": [["Zn", "2a", 0, 0, 0], ["Zn", "2a", 0.2363, 0, 0.7482], ["Zn", "2a", 0.4827, 0, 0.4668], ["Zn", "2a", 0.7463, 0, 0.2215], ["Te", "2a", 0.4301, 0, 0.8009], ["Te", "2a", 0.6761, 0, 0.54], ["Se", "2a", 0.1819, 0, 0.0543], ["Se", "2a", 0.9276, 0, 0.2906]], "relaxed_in": "r²SCAN+rVV10", "starting_structure": "a calculated one from the Alexandria database"}, "values": {"host_band_gap_eV": 2.59, "stable_charges": [2, 1, 0, -1, -2], "transition_levels": [{"charges": "+2/+1", "above_valence_band_eV": 0.37, "below_conduction_band_eV": 2.22}, {"charges": "+1/0", "above_valence_band_eV": 0.91, "below_conduction_band_eV": 1.68}, {"charges": "0/-1", "above_valence_band_eV": 1.8, "below_conduction_band_eV": 0.79}, {"charges": "-1/-2", "above_valence_band_eV": 1.95, "below_conduction_band_eV": 0.65}]}, "ground_state": {"method": "r²SCAN+rVV10", "program": "our DFT code", "energy_above_hull_meV_per_atom": 18, "magnetic_order": "none"}, "notes_on_the_results": {"notes": ["VASP then ran DD-RSH-CAM on five of the defect's structures and on the perfect cell, with the atoms held. Those are the states that were stable in r²SCAN or might become so, and the hybrid hasn't tested any other charge. The valence-band top is the perfect cell's highest level, moved by r²SCAN's step from its k-point to the true top, and the gap of 2.6 eV is DD-RSH-CAM's by our DFT code. These values leave out spin–orbit coupling, which narrows the ground state's gap by 0.17 eV. DD-RSH-CAM's share of exact exchange falls from 100% at short range to 14% at long range, which is the inverse of the crystal's electronic permittivity, and is half way between at 0.4 Å.", "As the Fermi level rises through the gap, the defect's charge goes from +2 to +1, then 0, then −1, then −2. (+2/+1) lies 0.37 eV above the valence-band top and 2.22 eV below the conduction-band bottom. (+1/0) lies 0.91 eV above the valence-band top and 1.68 eV below the conduction-band bottom. (0/−1) lies 1.80 eV above the valence-band top and 0.79 eV below the conduction-band bottom. (−1/−2) lies 1.95 eV above the valence-band top and 0.65 eV below the conduction-band bottom.", "Counting from the valence-band top, the study from r²SCAN+rVV10's energies, in HSE06's gap of 2.1 eV, has (+2/+1) at 0.14 eV; (+1/0) at 0.72 eV; (0/−1) at 1.42 eV; (−1/−2) at 1.68 eV. That puts (+2/+1) 1.97 eV, (+1/0) 1.38 eV, (0/−1) 0.68 eV and (−1/−2) 0.42 eV below HSE06's conduction-band bottom.", "At a charge of +2, it has 3 Te at 2.84 to 2.91 Å and 1 Se at 2.84 Å, where Zn had 1 Se at 2.44 Å and 3 Te at 2.61 Å. At a charge of +1, with one unpaired electron and 88% of the atoms' spin on two Te, it has 3 Te at 2.81 to 3.29 Å and 1 Se at 2.84 Å, where Zn had 1 Se at 2.44 Å and 3 Te at 2.61 Å, and lies 0.6 Å off the site. At a charge of 0, it has 2 Te at 2.80 Å and 1 Se at 2.83 Å, where Zn had 1 Se at 2.44 Å and 3 Te at 2.61 Å (of which 1 Te is now 3.58 Å away), and lies 0.9 Å off the site. At a charge of −1, with one unpaired electron and 79% of the atoms' spin on two Te, it has 1 Se at 2.63 Å, 1 Zn at 2.73 Å and 2 Te at 3.00 to 3.26 Å, where Zn had 1 Se at 2.44 Å and 3 Te at 2.61 Å (of which 1 Te is now 3.56 Å away), and lies 1.3 Å off the site, and one Se atom has moved 1.1 Å away from the defect's site. At a charge of −2, it has 1 Se at 2.64 Å, 2 Zn at 2.66 to 2.80 Å and 1 Te at 3.01 Å, where Zn had 1 Se at 2.44 Å and 3 Te at 2.61 Å (of which 2 Te are now 3.57 Å away), and lies 1.5 Å off the site, and one Se atom has moved 1.3 Å away from the defect's site.", "The charge −1 is stable by only 0.07 eV, which is within this method's error, so it may not be stable at all.", "Another form of this crystal is 4 meV per atom lower, so this one may be unstable to a distortion that this supercell can't hold."]}, "run_times": {"this_property": ["Our DFT code, r²SCAN DFPT permittivity and Born charges with their ground state (8 atoms, 80 k-points, 480-point k-mesh for the density and further k-points of its own for the field's response): 91 s on 16 vCPUs (AMD EPYC).", "Our DFT code, RPA@r²SCAN dielectric matrix at one q-point with its ground state (8 atoms, 4 k-points, 840 empty bands, 150 eV screening cutoff): 21 s on 16 vCPUs (AMD EPYC).", "Our DFT code, DD-RSH-CAM single point (8 atoms, 64 k-points): 2.0 min on 16 vCPUs (AMD EPYC).", "Our DFT code, DD-RSH-CAM's screened stand-in single point with band energies (8 atoms, 64 k-points, bands at 1 k-point): 2.3 min on 16 vCPUs (AMD EPYC).", "Our DFT code, r²SCAN single point, 2 runs (8 atoms): 9 s (60 k-points) and 20 s (192 k-points) on 4 vCPUs (AMD EPYC).", "Our DFT code, r²SCAN single point with band energies, 4 runs (8 atoms): from 11 s (60 k-points, bands at 15 k-points) to 27 s (60 k-points, bands at 108 k-points) on 4 vCPUs (AMD EPYC), summing to 63 s.", "Our DFT code, HSE06 single point with band energies (8 atoms, 64 k-points, bands at 1 k-point): 72 s on 16 vCPUs (AMD EPYC).", "Our DFT code, r²SCAN DFPT Γ-point phonons, permittivity and Born charges with their ground state (8 atoms, 80 k-points, 480-point k-mesh for the density and further k-points of its own for the field's response): 2.2 min on 16 vCPUs (AMD EPYC).", "pydefect, finite-size charge corrections, 33 runs: 2 to 3 s each on 4 vCPUs, summing to 73 s.", "Its runs, timed or not, include those on the perfect crystal, and the semilocal search for the defect's structures."]}}